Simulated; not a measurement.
{"formula": "Li3Mg5PbSb3", "space_group": "R3m", "property": "orbital make-up of the electronic states", "method": {"name": "r²SCAN+rVV10, with Löwdin's projections of the states", "program": "our DFT code", "known_error": "In our tests on 61 crystals, our DFT code and VASP agreed within 0.05 eV on a centre and 1 point on a share nine times in ten, but another choice of orbitals often changes a share by 10 to 60% of itself, and typically moves a centre by 0.1 eV, or by 0.3 for an early metal's d and 0.7 for a metal's p."}, "notes": ["Our DFT code projects the states on free atoms' orbitals, made orthogonal by Löwdin's method, and our own script averages over energy, so counts and shares are approximate.", "A shell's centre is the mean energy of the middle 80% of its filled states, over all its element's atoms, and its marks are the means around their 10% and 90% points. Its count includes its share of the bonds, so a formally empty shell has one too.", "Energies are from the valence-band top, and states are counted down to −17 eV. A shell may have gaps between its marks, so its centre is a mean and needn't be a level. Weight in a distant band can pull a mark far out, and the centre too.", "The shares of the highest filled and the lowest empty state are means over any states that are degenerate with them. Those within 0.3 eV can differ, since a flatter band nearby can outweigh that state.", "These states are calculated without spin–orbit coupling, which would split Pb 6p and Sb 5p, and could mix or swap the make-up of the band edges.", "The remaining notes are on the crystal's structure and ground state.", "Without spin–orbit coupling, the gap in r²SCAN+rVV10 of a compound of Pb, Bi or Po can be far wider than the real one, as it is in PbTe and Bi₂Te₃.", "With spin–orbit coupling a gap in r²SCAN+rVV10 is usually too narrow, so it needn't be nearer the real one than the gap without."], "caution": "Some of these results are doubtful; see the notes after them.", "values": {"filled_shells": {"Pb 6s": {"electrons_per_atom": 1.7, "centre_eV": -9.13, "lower_mark_eV": -9.7, "upper_mark_eV": -6.2}, "Pb 6p": {"electrons_per_atom": 4.7, "centre_eV": -2.14, "lower_mark_eV": -4.2, "upper_mark_eV": -0.8}, "Sb 5s": {"electrons_per_atom": 1.7, "centre_eV": -9.7, "lower_mark_eV": -10.1, "upper_mark_eV": -7.7}, "Sb 5p": {"electrons_per_atom": 5.0, "centre_eV": -2.77, "lower_mark_eV": -4.4, "upper_mark_eV": -1.5}}, "shares_within_0.3_eV_of_the_valence_band_top_percent": {"Pb 6p": 86, "Sb 5p": 8, "the rest": 7}, "shares_within_0.3_eV_of_the_conduction_band_bottom_percent": {"Sb 5p": 1, "Sb 5s": 1, "the rest": 98}, "shares_of_the_highest_filled_state_percent": {"Pb 6p": 89, "Sb 5p": 6, "the rest": 5}, "shares_of_the_lowest_empty_state_percent": {"Sb 5s": 1, "the rest": 99}}, "structure": {"cell": {"a": 4.716, "c": 46.178}, "sites": [["Li", "3a", 0, 0, 0], ["Li", "3a", 0, 0, 0.2507], ["Li", "3a", 0, 0, 0.5014], ["Mg", "3a", 0, 0, 0.1259], ["Mg", "3a", 0, 0, 0.3743], ["Mg", "3a", 0, 0, 0.6255], ["Mg", "3a", 0, 0, 0.7499], ["Mg", "3a", 0, 0, 0.8766], ["Pb", "3a", 0, 0, 0.0628], ["Sb", "3a", 0, 0, 0.3121], ["Sb", "3a", 0, 0, 0.563], ["Sb", "3a", 0, 0, 0.8142]], "relaxed_in": "r²SCAN+rVV10", "starting_structure": "a calculated one, made by putting other elements into a structure from the Materials Project or the Crystallography Open Database and relaxing it with the learned potential PET-OMat"}, "ground_state": {"method": "r²SCAN+rVV10", "program": "our DFT code", "energy_above_hull_meV_per_atom": 8, "magnetic_order": "none"}, "notes_on_the_results": {"notes": ["The rest of the states lies in shells that aren't named, such as most elements' outer s, or in no orbital, as between the atoms. At the conduction-band bottom it is so large that the named shells are a poor description. Most metals' empty p shells aren't projected on, so their neighbours' counts and shares take in part of that weight."]}, "run_times": {"this_property": ["Our DFT code, r²SCAN+rVV10 single point with density of states (12 atoms, 7×7×7 k-mesh, 14×14×14 k-mesh for the density of states): 89 s on 16 vCPUs (Intel Xeon)."]}}